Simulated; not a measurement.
{"formula": "SbTe3", "space_group": "P4/mmm", "property": "relaxed structure and formation energy", "method": {"name": "r²SCAN+rVV10", "program": "dft", "known_error": "On compounds with a large volume per atom in our tests, it missed measured formation enthalpies by 0.06 eV per atom and volumes by 1.7% on average. Its competing phases and elements may have used any of our builds. Put on one zero, their energies agreed within 0.13 meV per atom in nine of ten, but about one magnetic run in fifty ended in another state."}, "notes": ["A learned potential took the relaxation's first steps, and DFT finished it. No distortion of lower symmetry was looked for, except any that an order of spins or orbitals brings, so the crystal may be unstable against one.", "The values with spin–orbit coupling rest on a further run, with no atom moved. All the others leave it out.", "The hull is built from a list of measured and predicted phases of these elements, in the same method. Most of those were relaxed by a learned potential and then loosely by DFT, which in a few left the potential's cell as it was.", "The states at the Fermi level are averaged over about 0.1 eV.", "A label such as Te1 counts that element's sites, in the structure's order.", "The formation energy is relative to rhombohedral Sb and trigonal Te.", "Our list of phases has no other structure of this formula, so none was compared."], "values": {"formation_energy_eV_per_atom": 0.043, "energy_above_hull_meV_per_atom": 124, "cohesive_energy_eV_per_atom": 2.53, "band_gap_eV": 0.0, "states_at_fermi_level_per_eV_per_atom": 0.57, "unenhanced_sommerfeld_coefficient_mJ_per_K2_per_mol_of_atoms": 1.34, "density_g_per_cm3": 6.69, "volume_Å3_per_atom": 31.33, "magnetic_order": "none", "formation_energy_with_spin_orbit_eV_per_atom": 0.042, "band_gap_with_spin_orbit_eV": 0.0, "states_at_fermi_level_with_spin_orbit_per_eV_per_atom": 0.56, "dimensions_of_bonding": 3, "is_polar": false, "nearest_neighbours_Å": {"Sb–Te": 3.15, "Te–Te": 3.15}, "neighbours": {"Sb": "6 Te at 3.15 Å [SbTe₆ octahedron]", "Te1": "2 Sb at 3.15 Å and 4 Te at 3.15 Å", "Te2": "2 Te at 3.15 Å and 4 Sb at 3.15 Å", "Te3": "6 Te at 3.15 Å"}, "lowest_mixture_of_other_formulas": [{"formula": "Sb2Te3", "space_group": "R-3m", "share_of_atoms": 0.625, "formation_energy_eV_per_atom": -0.128, "structure_is_from": "the Materials Project"}, {"formula": "Te", "share_of_atoms": 0.375}], "energy_above_that_mixture_meV_per_atom": 124}, "structure": {"cell": {"a": 4.46, "c": 6.299}, "sites": [["Sb", "1a", 0, 0, 0], ["Te", "1b", 0, 0, 0.5], ["Te", "1c", 0.5, 0.5, 0], ["Te", "1d", 0.5, 0.5, 0.5]], "relaxed_in": "r²SCAN+rVV10", "before_relaxation": {"source": "a calculated one from the Alexandria database", "space_group": "Pmmm", "cell": {"a": 4.436, "b": 4.622, "c": 6.269}, "sites": [["Sb", "1a", 0, 0, 0], ["Te", "1c", 0, 0, 0.5], ["Te", "1f", 0.5, 0.5, 0], ["Te", "1h", 0.5, 0.5, 0.5]]}}, "notes_on_the_results": {"notes": ["The crystal's relaxation began in space group Pmmm with 4 atoms in the primitive cell, and ended within 0.03 Å of the higher symmetry of space group P4/mmm.", "Through its 6 Te, Sb shares edges with 4 Sb, and corners with 6 Sb (Sb–Te–Sb 180°).", "No lower state came from starting with parallel or opposed spins."]}, "run_times": {"relaxation_and_ground_state": ["The learned potential PET-MAD, first guess at the structure, which DFT may not use (4 atoms): 17 s on 4 vCPUs (AMD EPYC).", "r²SCAN+rVV10 single point, 11 runs: from 7 s (4 atoms, 240 k-points, light settings) to 22 s (8 atoms, 128 k-points, spin-polarised, light settings) on 4 vCPUs (AMD EPYC), summing to 2.5 min.", "r²SCAN+rVV10 relaxation (4 atoms, 294 k-points, 7 steps): 17 s on 4 vCPUs (AMD EPYC).", "r²SCAN+rVV10 relaxation (4 atoms, 1,694 k-points, 10 steps): 28 s on 16 vCPUs (AMD EPYC).", "r²SCAN+rVV10 single point with band energies (4 atoms, 350 k-points, bands at 318 k-points): 9 s on 16 vCPUs (AMD EPYC).", "r²SCAN+rVV10 single point with density of states (4 atoms, 1,521 k-points): 15 s on 16 vCPUs (AMD EPYC).", "r²SCAN+rVV10+SOC single point with density of states (4 atoms, 1,521 k-points): 29 s on 16 vCPUs (AMD EPYC).", "Together these used 34 vCPU-minutes."]}}